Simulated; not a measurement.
{"formula": "YMoN3", "space_group": "C2/c", "property": "effective masses", "method": {"name": "r²SCAN without spin–orbit coupling or phonons, as the bare bands' conductivity masses, averaged over each edge's carriers at 300 K", "program": "The DFT code and BoltzTraP2 26.3.1", "known_error": "In our tests against HSE06 with spin–orbit coupling, r²SCAN's mean masses were 8% off for the electrons of 12 semiconductors and 13% off for the holes of nine, which were mostly too light."}, "notes": ["A carrier's mass is the harmonic mean over directions.", "The distance to the next band is the least at one k-point, among the states within 0.1 eV of the edge.", "Coordinates of k are in the reciprocal axes of the conventional cell.", "The remaining notes are on the crystal's structure and ground state.", "The gap in r²SCAN is typically 20 to 30% too narrow, by our tests."], "structure": {"cell": {"a": 10.925, "b": 9.395, "c": 6.199, "beta": 110.72}, "sites": [["Y", "4e", 0, 0.0871, 0.25], ["Y", "4e", 0, 0.698, 0.25], ["Mo", "8f", 0.2097, 0.4078, 0.2359], ["N", "8f", 0.1107, 0.1117, 0.6523], ["N", "8f", 0.1344, 0.2414, 0.1515], ["N", "8f", 0.1417, 0.495, 0.4532]], "relaxed_in": "r²SCAN", "starting_structure": "a calculated one from the Materials Project"}, "values": {"electron_mass_mₑ": 1.6, "electron_masses_by_direction_mₑ": {"at 31° from c": 1.1, "along b": 1.6, "at 31° from the normal to the bc plane": 3.6}, "electron_density_of_states_mass_mₑ": 2.8, "effective_density_of_conduction_states_at_300_K_per_cm3": 1.2e+20, "conduction_bottom_at": "near k = (0.16, 0, −0.39)", "distance_to_the_next_conduction_band_eV": 0.0, "hole_mass_mₑ": 1.1, "hole_masses_by_direction_mₑ": {"at 2° from c": 0.54, "at 2° from the normal to the bc plane": 1.8, "along b": 2.7}, "hole_density_of_states_mass_mₑ": 1.4, "effective_density_of_valence_states_at_300_K_per_cm3": 4.2e+19, "valence_top_at": "Γ", "distance_to_the_next_valence_band_eV": 0.13}, "ground_state": {"method": "r²SCAN", "program": "dft", "energy_above_hull_meV_per_atom": 0, "magnetic_order": "none"}, "run_times": {"this_property": ["r²SCAN single point with band energies, 6 runs (20 atoms, 36 k-points): from 5 s (bands at 54 k-points) to 41 s (bands at 320 k-points) on 16 vCPUs, summing to 2.5 min.", "r²SCAN single point with band energies (20 atoms, 36 k-points, bands at 1 k-point): 11 s on 4 vCPUs (AMD EPYC).", "BoltzTraP2, band interpolation and Boltzmann transport (20 atoms, 9 bands, 592 irreducible k-points): 26 s on 4 vCPUs (AMD EPYC).", "Together these used 42 vCPU-minutes."]}}